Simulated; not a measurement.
{"formula": "LaIr2SnP", "space_group": "P4/nmm", "property": "Mössbauer parameters", "of": {"nucleus": "193Ir"}, "method": {"name": "r²SCAN", "program": "dft", "known_error": "These runs use's own PAW data, which differ from the ground state's."}, "notes": ["Spin–orbit coupling is left out, which can move the gradients at and beside Ir and Sn. In our tests it moved some heavy elements' by next to nothing, and Bi's in Bi₂Se₃ by over half."], "caution": "Some of these results are doubtful; see the notes after them.", "values": {"sites": {"Ir1": {"isomer_shift_mm_per_s": -0.84, "quadrupole_splitting_mm_per_s": 0.53, "Vzz_1e21_V_per_m2": 3.46, "asymmetry": 0, "Vzz_axis": "along c"}, "Ir2": {"isomer_shift_mm_per_s": 0.42, "quadrupole_splitting_mm_per_s": -0.01}}, "mean_isomer_shift_mm_per_s": -0.21}, "structure": {"origin_choice": 2, "cell": {"a": 4.403, "c": 10.144}, "sites": [["La", "2c", 0.25, 0.25, 0.275], ["Ir", "2a", 0.75, 0.25, 0], ["Ir", "2c", 0.25, 0.25, 0.593], ["Sn", "2c", 0.25, 0.25, 0.8584], ["P", "2b", 0.75, 0.25, 0.5]], "relaxed_in": "r²SCAN", "starting_structure": "a calculated one from the Open Quantum Materials Database"}, "ground_state": {"method": "r²SCAN", "program": "dft", "energy_above_hull_meV_per_atom": 8, "magnetic_order": "none"}, "notes_on_the_results": {"notes": ["The parameters are for atoms at rest. Velocities are for the γ ray of 73 keV. The splitting has the sign of eQVzz, for the ground level's tabulated quadrupole moment Q of +751 mb (Stone, IAEA, INDC(NDS)-0833, 2021). A site's number counts its element's sites in the structure's order.", "At Ir2, a coarser mesh of k-points changes the quadrupole splitting by 0.01 mm/s.", "So its gradient, in 10²¹ V/m², isn't given as a value: Vzz = −0.071 along c and η = 0.", "By Löwdin's projections in the DFT code, Ir1's d orbitals hold 8.17 electrons, and dxy + dx²−y² − (dxz + dyz)/2 − dz² is −0.15, with z along the axis of Vzz; Ir2's d orbitals hold 8.04 electrons, and dxy + dx²−y² − (dxz + dyz)/2 − dz² is −0.24, with z along the axis of Vzz. These counts move charge from anions to cations, so they compare only between sites with like neighbours, and to about 0.03 electron. A positive imbalance makes Vzz more positive, but uneven p orbitals, which aren't counted, often outweigh it.", "The isomer shift is against Ir metal, from the density at the nucleus by a straight line that is fitted to the measured shifts of 7 sites. So few sites make the known error itself unsure, and five of them are complex ions, which we calculated in salts of our own choice."]}, "run_times": {"this_property": ["r²SCAN single point with electric field gradients (10 atoms, 2,028 k-points): 90 s on 4 vCPUs (Intel Xeon).", "r²SCAN single point with electric field gradients on a coarser k-mesh as a check (10 atoms, 968 k-points): 27 s on 4 vCPUs (Intel Xeon).", "r²SCAN single point (10 atoms, 432 k-points): 24 s on 4 vCPUs (AMD EPYC).", "Together these used 9.4 vCPU-minutes."]}}